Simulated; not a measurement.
{"material": "amorphous Si₀.₉Al₀.₁O₁.₁₉N₀.₅₁ on GaN", "family": "amorphous insulators on GaN and silicon carbide", "design": {"channel": "GaN", "host": "Si", "guest": "Al", "share": 0.1, "nitrogen": 0.3}, "what": "one periodic stack of amorphous Si₀.₉Al₀.₁O₁.₁₉N₀.₅₁ and GaN(0001), with two interfaces", "formula": "Al5Ga120H18N147O62Si43", "method": "Quenched from the melt with the learned potential PET-MAD, and partly relaxed in r²SCAN with the channel's inner planes held. The barriers use this stack's line-up, HSE06 edges for the channel, and dielectric-dependent PBE0 edges for the vibrating glass. The channel is two mirrored halves, whose backs are capped with hydrogen and face each other across a gap.", "check_against_measurements": {"summary": "Barriers for holes were compared with 18 photoemission values from three groups, mostly of simple oxides on GaN. A change of insulator within one group's values was 0.63 eV off, against 1.03 eV for predicting no change, but among the metal oxides alone it was hardly better than predicting no change. Barriers for electrons failed the same check (1.6 eV off, no better than no change), and oxynitrides, the interface's own dipole and the other properties are unchecked.", "properties": {"barrier for holes": {"bar": "missed, with an error in a change of 0.63 eV, where 0.5 was allowed and predicting no change gives 1.03", "least_change_taken_as_resolved": "0.65 eV"}}, "failed": {"barrier for electrons": "an error in a change of 1.63 eV, against a bar of 0.50 and 1.60 for predicting no change"}}, "known_limit": "Against 12 measured cases on GaN and SiC, ten of this method's conduction edges were within about 0.8 eV, as often high as low. MgO's was about 3 eV too low, and that of an oxide of Al and Ti 1.5 eV too high. So a change in the barrier for electrons between insulators was no better than predicting none.", "caveats": ["By our own rule, a cell is partly crystallised if its cations' strongest Bragg peak is over half a perfect crystal's. Glassy ones have 0.15 to 0.4 of it, and some lie between.", "The hybrid's gaps of these glasses can miss those of real films by about 2 eV either way. Silica's is 9.9 eV against a measured 8.9 (Afanas'ev and Stesmans, 2000), and MgO's barriers on GaN are 2.3 eV for holes and 0.1 for electrons, against a measured 1.2 and 2.8 (Supardan and colleagues, 2019)."], "against_photoemission": "This very pair wasn't compared. In the check's SiO₂ on GaN, the barrier for holes is within 0.1 eV of the median of 2 series of measurements (whose values span 1.2 eV). Nitrogen moves the valence edge, and this design may miss by another amount.", "quench_ps": 13.8, "partly_crystallised": false, "strongest_bragg_peak_of_the_cations": 0.187, "barriers_ev": {"electrons": 3.519, "holes": 0.434}, "r2scan_gap_at_one_k_point_ev": 0.12, "largest_force_left_ev_angstrom": 0.041, "structure_from_learned_potential": {"lattice_angstrom": [[9.567, 5.524, 0.0], [-9.567, 5.524, 0.0], [0.0, 0.0, 47.413]], "sites_fractional": [["Ga", 0.9967, 0.4955, 0.5939], ["Ga", 0.1687, 0.8398, 0.5925], ["Ga", 0.9991, 0.0015, 0.5874], ["Ga", 0.1647, 0.334, 0.5933], ["Ga", 0.3448, 0.6606, 0.5982], ["Ga", 0.3335, 0.1663, 0.59], ["Ga", 0.4978, 0.5013, 0.5875], ["Ga", 0.6677, 0.8383, 0.5944], ["Ga", 0.4984, 0.0023, 0.5939], ["Ga", 0.6694, 0.3331, 0.5898], ["Ga", 0.8361, 0.667, 0.5912], ["Ga", 0.8348, 0.1658, 0.5881], ["N", 0.1719, 0.6663, 0.5836], ["N", 0.3347, 0.0005, 0.5773], ["N", 0.1676, 0.1699, 0.5783], ["N", 0.331, 0.4982, 0.5779], ["N", 0.4978, 0.8329, 0.5811], ["N", 0.5053, 0.3389, 0.5771], ["N", 0.6665, 0.6695, 0.5795], ["N", 0.8298, 0.9959, 0.5764], ["N", 0.6644, 0.1645, 0.5772], ["N", 0.8341, 0.5001, 0.5778], ["N", 0.0007, 0.8342, 0.5763], ["N", 0.003, 0.3353, 0.5772], ["Ga", 0.1681, 0.6664, 0.5392], ["Ga", 0.3337, 0.9995, 0.5369], ["Ga", 0.1673, 0.1683, 0.5368], ["Ga", 0.3317, 0.5002, 0.5369], ["Ga", 0.4991, 0.833, 0.5388], ["Ga", 0.5011, 0.3339, 0.536], ["Ga", 0.6678, 0.6685, 0.5372], ["Ga", 0.8318, 0.9987, 0.536], ["Ga", 0.6653, 0.1655, 0.5366], ["Ga", 0.834, 0.5, 0.5369], ["Ga", 0.0007, 0.8331, 0.5362], ["Ga", 0.0011, 0.3344, 0.5368], ["N", 0.0, 0.5, 0.5235], ["N", 0.1667, 0.8333, 0.5235], ["N", 0.0, 0.0, 0.5235], ["N", 0.1667, 0.3333, 0.5235], ["N", 0.3333, 0.6667, 0.5235], ["N", 0.3333, 0.1667, 0.5235], ["N", 0.5, 0.5, 0.5235], ["N", 0.6667, 0.8333, 0.5235], ["N", 0.5, 0.0, 0.5235], ["N", 0.6667, 0.3333, 0.5235], ["N", 0.8333, 0.6667, 0.5235], ["N", 0.8333, 0.1667, 0.5235], ["Ga", 0.0, 0.5, 0.4822], ["Ga", 0.1667, 0.8333, 0.4822], ["Ga", 0.0, 0.0, 0.4822], ["Ga", 0.1667, 0.3333, 0.4822], ["Ga", 0.3333, 0.6667, 0.4822], ["Ga", 0.3333, 0.1667, 0.4822], ["Ga", 0.5, 0.5, 0.4822], ["Ga", 0.6667, 0.8333, 0.4822], ["Ga", 0.5, 0.0, 0.4822], ["Ga", 0.6667, 0.3333, 0.4822], ["Ga", 0.8333, 0.6667, 0.4822], ["Ga", 0.8333, 0.1667, 0.4822], ["N", 0.1667, 0.6667, 0.4687], ["N", 0.3333, 1.0, 0.4687], ["N", 0.1667, 0.1667, 0.4687], ["N", 0.3333, 0.5, 0.4687], ["N", 0.5, 0.8333, 0.4687], ["N", 0.5, 0.3333, 0.4687], ["N", 0.6667, 0.6667, 0.4687], ["N", 0.8333, 1.0, 0.4687], ["N", 0.6667, 0.1667, 0.4687], ["N", 0.8333, 0.5, 0.4687], ["N", 0.0, 0.8333, 0.4687], ["N", 1.0, 0.3333, 0.4687], ["Ga", 0.1667, 0.6667, 0.4274], ["Ga", 0.3333, 1.0, 0.4274], ["Ga", 0.1667, 0.1667, 0.4274], ["Ga", 0.3333, 0.5, 0.4274], ["Ga", 0.5, 0.8333, 0.4274], ["Ga", 0.5, 0.3333, 0.4274], ["Ga", 0.6667, 0.6667, 0.4274], ["Ga", 0.8333, 1.0, 0.4274], ["Ga", 0.6667, 0.1667, 0.4274], ["Ga", 0.8333, 0.5, 0.4274], ["Ga", 0.0, 0.8333, 0.4274], ["Ga", 1.0, 0.3333, 0.4274], ["N", 0.0, 0.5, 0.4139], ["N", 0.1667, 0.8333, 0.4139], ["N", 0.0, 0.0, 0.4139], ["N", 0.1667, 0.3333, 0.4139], ["N", 0.3333, 0.6667, 0.4139], ["N", 0.3333, 0.1667, 0.4139], ["N", 0.5, 0.5, 0.4139], ["N", 0.6667, 0.8333, 0.4139], ["N", 0.5, 0.0, 0.4139], ["N", 0.6667, 0.3333, 0.4139], ["N", 0.8333, 0.6667, 0.4139], ["N", 0.8333, 0.1667, 0.4139], ["Ga", 0.0, 0.5, 0.3727], ["Ga", 0.1667, 0.8333, 0.3727], ["Ga", 0.0, 0.0, 0.3727], ["Ga", 0.1667, 0.3333, 0.3727], ["Ga", 0.3333, 0.6667, 0.3727], ["Ga", 0.3333, 0.1667, 0.3727], ["Ga", 0.5, 0.5, 0.3727], ["Ga", 0.6667, 0.8333, 0.3727], ["Ga", 0.5, 0.0, 0.3727], ["Ga", 0.6667, 0.3333, 0.3727], ["Ga", 0.8333, 0.6667, 0.3727], ["Ga", 0.8333, 0.1667, 0.3727], ["N", 0.1667, 0.6667, 0.3592], ["N", 0.3333, 1.0, 0.3592], ["N", 0.1667, 0.1667, 0.3592], ["N", 0.3333, 0.5, 0.3592], ["N", 0.5, 0.8333, 0.3592], ["N", 0.5, 0.3333, 0.3592], ["N", 0.6667, 0.6667, 0.3592], ["N", 0.8333, 1.0, 0.3592], ["N", 0.6667, 0.1667, 0.3592], ["N", 0.8333, 0.5, 0.3592], ["N", 0.0, 0.8333, 0.3592], ["N", 1.0, 0.3333, 0.3592], ["H", 0.3333, 1.0, 0.3376], ["H", 0.1667, 0.1667, 0.3376], ["H", 0.3333, 0.5, 0.3376], ["H", 0.5, 0.8333, 0.3376], ["H", 0.6667, 0.6667, 0.3376], ["H", 0.6667, 0.1667, 0.3376], ["H", 0.8333, 0.5, 0.3376], ["H", 0.0, 0.8333, 0.3376], ["H", 1.0, 0.3333, 0.3376], ["Ga", 0.0061, 0.5006, 0.9963], ["Ga", 0.1707, 0.8345, 0.0019], ["Ga", 0.9899, 0.9961, 0.9967], ["Ga", 0.1812, 0.3345, 0.0004], ["Ga", 0.3438, 0.6775, 0.9996], ["Ga", 0.3375, 0.1734, 0.9992], ["Ga", 0.502, 0.5073, 0.0024], ["Ga", 0.6692, 0.8372, 0.0062], ["Ga", 0.5039, 0.0042, 0.0034], ["Ga", 0.6731, 0.3395, 0.0027], ["Ga", 0.8275, 0.655, 0.9964], ["Ga", 0.8347, 0.1715, 0.0075], ["N", 0.1705, 0.6681, 0.0122], ["N", 0.333, 0.0009, 0.014], ["N", 0.1614, 0.1569, 0.0123], ["N", 0.3358, 0.5084, 0.0147], ["N", 0.5068, 0.8408, 0.0162], ["N", 0.5038, 0.341, 0.0141], ["N", 0.6746, 0.6726, 0.0139], ["N", 0.8351, 0.0044, 0.0154], ["N", 0.6689, 0.1688, 0.0168], ["N", 0.8438, 0.5027, 0.0138], ["N", 0.9974, 0.8298, 0.0092], ["N", 0.0094, 0.3354, 0.0115], ["Ga", 0.167, 0.6662, 0.0543], ["Ga", 0.3328, 0.0004, 0.0553], ["Ga", 0.1657, 0.1646, 0.0541], ["Ga", 0.3338, 0.5016, 0.0553], ["Ga", 0.4997, 0.8337, 0.0566], ["Ga", 0.5001, 0.3339, 0.0552], ["Ga", 0.6682, 0.6661, 0.0556], ["Ga", 0.8347, 0.0003, 0.0567], ["Ga", 0.6659, 0.1668, 0.0571], ["Ga", 0.8356, 0.501, 0.0545], ["Ga", 0.9987, 0.8325, 0.0536], ["Ga", 0.0036, 0.3365, 0.0549], ["N", 0.0, 0.5, 0.0683], ["N", 0.1667, 0.8333, 0.0683], ["N", 0.0, 0.0, 0.0683], ["N", 0.1667, 0.3333, 0.0683], ["N", 0.3333, 0.6667, 0.0683], ["N", 0.3333, 0.1667, 0.0683], ["N", 0.5, 0.5, 0.0683], ["N", 0.6667, 0.8333, 0.0683], ["N", 0.5, 0.0, 0.0683], ["N", 0.6667, 0.3333, 0.0683], ["N", 0.8333, 0.6667, 0.0683], ["N", 0.8333, 0.1667, 0.0683], ["Ga", 0.0, 0.5, 0.1096], ["Ga", 0.1667, 0.8333, 0.1096], ["Ga", 0.0, 0.0, 0.1096], ["Ga", 0.1667, 0.3333, 0.1096], ["Ga", 0.3333, 0.6667, 0.1096], ["Ga", 0.3333, 0.1667, 0.1096], ["Ga", 0.5, 0.5, 0.1096], ["Ga", 0.6667, 0.8333, 0.1096], ["Ga", 0.5, 0.0, 0.1096], ["Ga", 0.6667, 0.3333, 0.1096], ["Ga", 0.8333, 0.6667, 0.1096], ["Ga", 0.8333, 0.1667, 0.1096], ["N", 0.1667, 0.6667, 0.1231], ["N", 0.3333, 1.0, 0.1231], ["N", 0.1667, 0.1667, 0.1231], ["N", 0.3333, 0.5, 0.1231], ["N", 0.5, 0.8333, 0.1231], ["N", 0.5, 0.3333, 0.1231], ["N", 0.6667, 0.6667, 0.1231], ["N", 0.8333, 1.0, 0.1231], ["N", 0.6667, 0.1667, 0.1231], ["N", 0.8333, 0.5, 0.1231], ["N", 0.0, 0.8333, 0.1231], ["N", 1.0, 0.3333, 0.1231], ["Ga", 0.1667, 0.6667, 0.1643], ["Ga", 0.3333, 1.0, 0.1643], ["Ga", 0.1667, 0.1667, 0.1643], ["Ga", 0.3333, 0.5, 0.1643], ["Ga", 0.5, 0.8333, 0.1643], ["Ga", 0.5, 0.3333, 0.1643], ["Ga", 0.6667, 0.6667, 0.1643], ["Ga", 0.8333, 1.0, 0.1643], ["Ga", 0.6667, 0.1667, 0.1643], ["Ga", 0.8333, 0.5, 0.1643], ["Ga", 0.0, 0.8333, 0.1643], ["Ga", 1.0, 0.3333, 0.1643], ["N", 0.0, 0.5, 0.1778], ["N", 0.1667, 0.8333, 0.1778], ["N", 0.0, 0.0, 0.1778], ["N", 0.1667, 0.3333, 0.1778], ["N", 0.3333, 0.6667, 0.1778], ["N", 0.3333, 0.1667, 0.1778], ["N", 0.5, 0.5, 0.1778], ["N", 0.6667, 0.8333, 0.1778], ["N", 0.5, 0.0, 0.1778], ["N", 0.6667, 0.3333, 0.1778], ["N", 0.8333, 0.6667, 0.1778], ["N", 0.8333, 0.1667, 0.1778], ["Ga", 0.0, 0.5, 0.2191], ["Ga", 0.1667, 0.8333, 0.2191], ["Ga", 0.0, 0.0, 0.2191], ["Ga", 0.1667, 0.3333, 0.2191], ["Ga", 0.3333, 0.6667, 0.2191], ["Ga", 0.3333, 0.1667, 0.2191], ["Ga", 0.5, 0.5, 0.2191], ["Ga", 0.6667, 0.8333, 0.2191], ["Ga", 0.5, 0.0, 0.2191], ["Ga", 0.6667, 0.3333, 0.2191], ["Ga", 0.8333, 0.6667, 0.2191], ["Ga", 0.8333, 0.1667, 0.2191], ["N", 0.1667, 0.6667, 0.2326], ["N", 0.3333, 1.0, 0.2326], ["N", 0.1667, 0.1667, 0.2326], ["N", 0.3333, 0.5, 0.2326], ["N", 0.5, 0.8333, 0.2326], ["N", 0.5, 0.3333, 0.2326], ["N", 0.6667, 0.6667, 0.2326], ["N", 0.8333, 1.0, 0.2326], ["N", 0.6667, 0.1667, 0.2326], ["N", 0.8333, 0.5, 0.2326], ["N", 0.0, 0.8333, 0.2326], ["N", 1.0, 0.3333, 0.2326], ["H", 0.3333, 1.0, 0.2541], ["H", 0.1667, 0.1667, 0.2541], ["H", 0.3333, 0.5, 0.2541], ["H", 0.5, 0.8333, 0.2541], ["H", 0.6667, 0.6667, 0.2541], ["H", 0.6667, 0.1667, 0.2541], ["H", 0.8333, 0.5, 0.2541], ["H", 0.0, 0.8333, 0.2541], ["H", 1.0, 0.3333, 0.2541], ["N", 0.7885, 0.2574, 0.6763], ["Si", 0.3148, 0.683, 0.752], ["O", 0.1711, 0.8808, 0.8952], ["O", 0.9253, 0.0554, 0.7651], ["O", 0.0205, 0.8336, 0.8265], ["N", 0.2773, 0.6114, 0.7849], ["N", 0.4918, 0.45, 0.9235], ["Si", 0.671, 0.4605, 0.7979], ["N", 0.3564, 0.8627, 0.7581], ["Si", 0.9241, 0.6942, 0.7701], ["O", 0.1652, 0.9905, 0.7524], ["O", 0.2534, 0.4954, 0.9351], ["O", 0.976, 0.9928, 0.7202], ["N", 0.4076, 0.6146, 0.6351], ["N", 0.1482, 0.3947, 0.8223], ["Si", 0.4402, 0.4799, 0.8267], ["O", 0.9392, 0.4375, 0.6301], ["O", 0.5821, 0.5611, 0.7207], ["N", 0.5467, 0.2142, 0.9187], ["O", 0.4558, 0.9102, 0.8121], ["Si", 0.4731, 0.3055, 0.9037], ["N", 0.0404, 0.1099, 0.8161], ["O", 0.62, 0.8853, 0.8684], ["Al", 0.7517, 0.9716, 0.7444], ["O", 0.1731, 0.3575, 0.6314], ["O", 0.2821, 0.987, 0.797], ["Si", 0.5337, 0.1764, 0.9526], ["N", 0.829, 0.0338, 0.9082], ["O", 0.2481, 0.8394, 0.9448], ["O", 0.45, 0.6861, 0.7388], ["O", 0.1969, 0.5167, 0.6766], ["O", 0.6994, 0.3351, 0.8064], ["N", 0.2202, 0.76, 0.8361], ["O", 0.9698, 0.49, 0.8343], ["O", 0.0275, 0.3006, 0.7062], ["Si", 0.978, 0.9488, 0.8345], ["O", 0.9662, 0.9911, 0.6281], ["Si", 0.3512, 0.2513, 0.6868], ["Al", 0.4204, 0.8652, 0.9436], ["N", 0.3069, 0.1761, 0.8945], ["Si", 0.846, 0.4604, 0.7321], ["O", 0.7869, 0.5233, 0.6758], ["O", 0.7771, 0.1079, 0.7229], ["O", 0.6046, 0.1267, 0.7751], ["Si", 0.9088, 0.207, 0.8921], ["Si", 0.5676, 0.6998, 0.7168], ["O", 0.8691, 0.6101, 0.7412], ["O", 0.5164, 0.0237, 0.9642], ["Si", 0.5637, 0.7169, 0.6533], ["O", 0.8582, 0.6087, 0.8588], ["Si", 0.1383, 0.7627, 0.9189], ["N", 0.7588, 0.566, 0.9599], ["Si", 0.8682, 0.9302, 0.9291], ["N", 0.9458, 0.8368, 0.6733], ["Si", 0.868, 0.1861, 0.6956], ["N", 0.5997, 0.4889, 0.827], ["Si", 0.6923, 0.5343, 0.8594], ["O", 0.3504, 0.393, 0.674], ["O", 0.9601, 0.4855, 0.7089], ["N", 0.8813, 0.7001, 0.6288], ["Si", 0.7551, 0.2596, 0.785], ["O", 0.6467, 0.6315, 0.659], ["O", 0.5162, 0.5787, 0.9644], ["N", 0.4751, 0.6528, 0.835], ["O", 0.0074, 0.3295, 0.915], ["O", 0.4786, 0.03, 0.6319], ["O", 0.8392, 0.3654, 0.7587], ["Al", 0.344, 0.705, 0.82], ["O", 0.374, 0.4374, 0.795], ["Si", 0.1471, 0.0164, 0.8955], ["Si", 0.01, 0.972, 0.7514], ["O", 0.1192, 0.3074, 0.771], ["O", 0.3928, 0.1694, 0.9638], ["O", 0.4089, 0.7361, 0.965], ["Si", 0.8336, 0.0158, 0.6419], ["Si", 0.9897, 0.1809, 0.7894], ["O", 0.3602, 0.0655, 0.8463], ["Si", 0.0049, 0.8619, 0.6389], ["O", 0.6802, 0.2876, 0.9671], ["N", 0.7389, 0.1793, 0.8879], ["Si", 0.5142, 0.9572, 0.7779], ["N", 0.0028, 0.5009, 0.9568], ["Si", 0.2807, 0.465, 0.6543], ["O", 0.9083, 0.8302, 0.7681], ["Si", 0.5538, 0.4154, 0.7335], ["Si", 0.8201, 0.2877, 0.6413], ["Si", 0.1008, 0.4715, 0.7047], ["O", 0.1901, 0.576, 0.7308], ["O", 0.5245, 0.7325, 0.686], ["O", 0.6789, 0.3782, 0.7209], ["Si", 0.664, 0.9949, 0.8947], ["O", 0.6516, 0.6494, 0.8722], ["O", 0.283, 0.3361, 0.9687], ["Si", 0.6919, 0.2993, 0.8977], ["O", 0.3854, 0.2139, 0.626], ["Al", 0.0156, 0.6714, 0.8378], ["O", 0.715, 0.8259, 0.7258], ["O", 0.7333, 0.7614, 0.9291], ["O", 0.4069, 0.2954, 0.7213], ["Al", 0.6804, 0.3444, 0.6828], ["N", 0.1053, 0.0513, 0.8621], ["O", 0.0281, 0.9753, 0.9195], ["O", 0.8049, 0.8666, 0.8394], ["Si", 0.2296, 0.4418, 0.7901], ["O", 0.1581, 0.9084, 0.6277], ["N", 0.8352, 0.1549, 0.6274], ["Si", 0.0296, 0.001, 0.6882], ["O", 0.5319, 0.9228, 0.9153], ["N", 0.6808, 0.8655, 0.6353], ["N", 0.8772, 0.2352, 0.803], ["Si", 0.982, 0.3554, 0.8309], ["Si", 0.294, 0.161, 0.8574], ["O", 0.5894, 0.428, 0.7674], ["O", 0.1458, 0.6232, 0.9091], ["O", 0.8935, 0.0651, 0.6755], ["Si", 0.1298, 0.249, 0.841], ["Si", 0.4893, 0.1749, 0.642], ["O", 0.8299, 0.5967, 0.7955], ["Si", 0.8818, 0.5404, 0.9408], ["O", 0.8192, 0.4318, 0.9148], ["N", 0.6118, 0.3788, 0.8792], ["N", 0.9939, 0.254, 0.8604], ["Si", 0.316, 0.928, 0.8256], ["O", 0.6289, 0.9142, 0.7717], ["O", 0.0879, 0.7424, 0.7734], ["N", 0.1926, 0.1113, 0.684], ["O", 0.8882, 0.9617, 0.9634], ["Si", 0.2249, 0.8969, 0.7683], ["Si", 0.8055, 0.6606, 0.6612], ["Si", 0.6393, 0.7652, 0.852], ["O", 0.979, 0.7019, 0.9298], ["N", 0.3133, 0.3156, 0.8454], ["Si", 0.6439, 0.5979, 0.9406], ["Si", 0.3684, 0.4555, 0.9452], ["O", 0.6674, 0.2915, 0.6305], ["Si", 0.1009, 0.4842, 0.9288], ["N", 0.4939, 0.2346, 0.6751]]}, "structure_after_r2scan": {"lattice_angstrom": [[9.567, 5.524, 0.0], [-9.567, 5.524, 0.0], [0.0, 0.0, 47.413]], "sites_fractional": [["Ga", 0.9928, 0.4916, 0.5942], ["Ga", 0.165, 0.8376, 0.5927], ["Ga", 0.9961, 0.999, 0.5881], ["Ga", 0.1626, 0.3328, 0.5932], ["Ga", 0.3416, 0.6582, 0.5986], ["Ga", 0.3304, 0.1638, 0.5898], ["Ga", 0.4958, 0.4984, 0.5878], ["Ga", 0.6645, 0.8356, 0.5946], ["Ga", 0.4954, 0.0002, 0.5938], ["Ga", 0.6665, 0.3304, 0.5903], ["Ga", 0.8339, 0.6648, 0.5916], ["Ga", 0.8325, 0.1635, 0.5887], ["N", 0.1682, 0.6638, 0.5838], ["N", 0.3313, 0.9978, 0.5772], ["N", 0.1643, 0.1676, 0.5784], ["N", 0.3296, 0.4968, 0.5779], ["N", 0.4951, 0.8306, 0.581], ["N", 0.5032, 0.3363, 0.577], ["N", 0.664, 0.6675, 0.5796], ["N", 0.8274, 0.9939, 0.5766], ["N", 0.6624, 0.1627, 0.5773], ["N", 0.8313, 0.4977, 0.5779], ["N", 0.9979, 0.8325, 0.5764], ["N", 0.0002, 0.3328, 0.5773], ["Ga", 0.1676, 0.666, 0.5396], ["Ga", 0.3333, 0.999, 0.537], ["Ga", 0.1666, 0.1679, 0.5371], ["Ga", 0.3316, 0.5001, 0.5371], ["Ga", 0.4986, 0.8327, 0.5389], ["Ga", 0.5012, 0.3339, 0.5362], ["Ga", 0.6675, 0.6683, 0.5375], ["Ga", 0.8316, 0.9986, 0.5363], ["Ga", 0.6652, 0.1654, 0.5368], ["Ga", 0.8336, 0.4997, 0.5372], ["Ga", 0.0004, 0.833, 0.5364], ["Ga", 0.0007, 0.3341, 0.537], ["N", 0.0, 0.5, 0.5235], ["N", 0.1667, 0.8333, 0.5235], ["N", 0.0, 0.0, 0.5235], ["N", 0.1667, 0.3333, 0.5235], ["N", 0.3333, 0.6667, 0.5235], ["N", 0.3333, 0.1667, 0.5235], ["N", 0.5, 0.5, 0.5235], ["N", 0.6667, 0.8333, 0.5235], ["N", 0.5, 0.0, 0.5235], ["N", 0.6667, 0.3333, 0.5235], ["N", 0.8333, 0.6667, 0.5235], ["N", 0.8333, 0.1667, 0.5235], ["Ga", 0.0, 0.5, 0.4822], ["Ga", 0.1667, 0.8333, 0.4822], ["Ga", 0.0, 0.0, 0.4822], ["Ga", 0.1667, 0.3333, 0.4822], ["Ga", 0.3333, 0.6667, 0.4822], ["Ga", 0.3333, 0.1667, 0.4822], ["Ga", 0.5, 0.5, 0.4822], ["Ga", 0.6667, 0.8333, 0.4822], ["Ga", 0.5, 0.0, 0.4822], ["Ga", 0.6667, 0.3333, 0.4822], ["Ga", 0.8333, 0.6667, 0.4822], ["Ga", 0.8333, 0.1667, 0.4822], ["N", 0.1667, 0.6667, 0.4687], ["N", 0.3333, 1.0, 0.4687], ["N", 0.1667, 0.1667, 0.4687], ["N", 0.3333, 0.5, 0.4687], ["N", 0.5, 0.8333, 0.4687], ["N", 0.5, 0.3333, 0.4687], ["N", 0.6667, 0.6667, 0.4687], ["N", 0.8333, 1.0, 0.4687], ["N", 0.6667, 0.1667, 0.4687], ["N", 0.8333, 0.5, 0.4687], ["N", 0.0, 0.8333, 0.4687], ["N", 1.0, 0.3333, 0.4687], ["Ga", 0.1667, 0.6667, 0.4274], ["Ga", 0.3333, 1.0, 0.4274], ["Ga", 0.1667, 0.1667, 0.4274], ["Ga", 0.3333, 0.5, 0.4274], ["Ga", 0.5, 0.8333, 0.4274], ["Ga", 0.5, 0.3333, 0.4274], ["Ga", 0.6667, 0.6667, 0.4274], ["Ga", 0.8333, 1.0, 0.4274], ["Ga", 0.6667, 0.1667, 0.4274], ["Ga", 0.8333, 0.5, 0.4274], ["Ga", 0.0, 0.8333, 0.4274], ["Ga", 1.0, 0.3333, 0.4274], ["N", 0.0, 0.5, 0.4139], ["N", 0.1667, 0.8333, 0.4139], ["N", 0.0, 0.0, 0.4139], ["N", 0.1667, 0.3333, 0.4139], ["N", 0.3333, 0.6667, 0.4139], ["N", 0.3333, 0.1667, 0.4139], ["N", 0.5, 0.5, 0.4139], ["N", 0.6667, 0.8333, 0.4139], ["N", 0.5, 0.0, 0.4139], ["N", 0.6667, 0.3333, 0.4139], ["N", 0.8333, 0.6667, 0.4139], ["N", 0.8333, 0.1667, 0.4139], ["Ga", 0.0, 0.5, 0.3727], ["Ga", 0.1667, 0.8333, 0.3727], ["Ga", 0.0, 0.0, 0.3727], ["Ga", 0.1667, 0.3333, 0.3727], ["Ga", 0.3333, 0.6667, 0.3727], ["Ga", 0.3333, 0.1667, 0.3727], ["Ga", 0.5, 0.5, 0.3727], ["Ga", 0.6667, 0.8333, 0.3727], ["Ga", 0.5, 0.0, 0.3727], ["Ga", 0.6667, 0.3333, 0.3727], ["Ga", 0.8333, 0.6667, 0.3727], ["Ga", 0.8333, 0.1667, 0.3727], ["N", 0.1667, 0.6667, 0.3592], ["N", 0.3333, 1.0, 0.3592], ["N", 0.1667, 0.1667, 0.3592], ["N", 0.3333, 0.5, 0.3592], ["N", 0.5, 0.8333, 0.3592], ["N", 0.5, 0.3333, 0.3592], ["N", 0.6667, 0.6667, 0.3592], ["N", 0.8333, 1.0, 0.3592], ["N", 0.6667, 0.1667, 0.3592], ["N", 0.8333, 0.5, 0.3592], ["N", 0.0, 0.8333, 0.3592], ["N", 1.0, 0.3333, 0.3592], ["H", 0.3333, 1.0, 0.3376], ["H", 0.1667, 0.1667, 0.3376], ["H", 0.3333, 0.5, 0.3376], ["H", 0.5, 0.8333, 0.3376], ["H", 0.6667, 0.6667, 0.3376], ["H", 0.6667, 0.1667, 0.3376], ["H", 0.8333, 0.5, 0.3376], ["H", 0.0, 0.8333, 0.3376], ["H", 1.0, 0.3333, 0.3376], ["Ga", 0.0027, 0.5009, 0.9967], ["Ga", 0.1733, 0.8325, 0.9955], ["Ga", 0.9844, 0.9913, 0.9976], ["Ga", 0.177, 0.3321, 0.0007], ["Ga", 0.342, 0.675, 0.9997], ["Ga", 0.3332, 0.1686, 0.9998], ["Ga", 0.5003, 0.507, 0.0023], ["Ga", 0.6793, 0.8428, 0.001], ["Ga", 0.5027, 0.0025, 0.0033], ["Ga", 0.6689, 0.338, 0.0018], ["Ga", 0.8219, 0.6527, 0.9958], ["Ga", 0.834, 0.172, 0.0071], ["N", 0.1689, 0.6683, 0.0119], ["N", 0.3301, 0.9963, 0.0136], ["N", 0.1583, 0.1545, 0.0126], ["N", 0.3339, 0.5058, 0.0148], ["N", 0.512, 0.8401, 0.0144], ["N", 0.5003, 0.3393, 0.014], ["N", 0.6725, 0.6736, 0.0134], ["N", 0.8363, 0.0071, 0.0162], ["N", 0.6674, 0.1685, 0.0164], ["N", 0.8389, 0.5008, 0.0136], ["N", 0.9978, 0.8271, 0.0078], ["N", 0.0079, 0.3362, 0.012], ["Ga", 0.1668, 0.6675, 0.0535], ["Ga", 0.3312, 0.9985, 0.0545], ["Ga", 0.1651, 0.164, 0.0542], ["Ga", 0.3335, 0.5015, 0.0553], ["Ga", 0.5016, 0.8337, 0.0552], ["Ga", 0.4998, 0.3339, 0.055], ["Ga", 0.6684, 0.6677, 0.0547], ["Ga", 0.8337, 0.9997, 0.0566], ["Ga", 0.6656, 0.1667, 0.0567], ["Ga", 0.8349, 0.5009, 0.0543], ["Ga", 0.0002, 0.8317, 0.0526], ["Ga", 0.0032, 0.3365, 0.0548], ["N", 0.0, 0.5, 0.0683], ["N", 0.1667, 0.8333, 0.0683], ["N", 0.0, 0.0, 0.0683], ["N", 0.1667, 0.3333, 0.0683], ["N", 0.3333, 0.6667, 0.0683], ["N", 0.3333, 0.1667, 0.0683], ["N", 0.5, 0.5, 0.0683], ["N", 0.6667, 0.8333, 0.0683], ["N", 0.5, 0.0, 0.0683], ["N", 0.6667, 0.3333, 0.0683], ["N", 0.8333, 0.6667, 0.0683], ["N", 0.8333, 0.1667, 0.0683], ["Ga", 0.0, 0.5, 0.1096], ["Ga", 0.1667, 0.8333, 0.1096], ["Ga", 0.0, 0.0, 0.1096], ["Ga", 0.1667, 0.3333, 0.1096], ["Ga", 0.3333, 0.6667, 0.1096], ["Ga", 0.3333, 0.1667, 0.1096], ["Ga", 0.5, 0.5, 0.1096], ["Ga", 0.6667, 0.8333, 0.1096], ["Ga", 0.5, 0.0, 0.1096], ["Ga", 0.6667, 0.3333, 0.1096], ["Ga", 0.8333, 0.6667, 0.1096], ["Ga", 0.8333, 0.1667, 0.1096], ["N", 0.1667, 0.6667, 0.1231], ["N", 0.3333, 1.0, 0.1231], ["N", 0.1667, 0.1667, 0.1231], ["N", 0.3333, 0.5, 0.1231], ["N", 0.5, 0.8333, 0.1231], ["N", 0.5, 0.3333, 0.1231], ["N", 0.6667, 0.6667, 0.1231], ["N", 0.8333, 1.0, 0.1231], ["N", 0.6667, 0.1667, 0.1231], ["N", 0.8333, 0.5, 0.1231], ["N", 0.0, 0.8333, 0.1231], ["N", 1.0, 0.3333, 0.1231], ["Ga", 0.1667, 0.6667, 0.1643], ["Ga", 0.3333, 1.0, 0.1643], ["Ga", 0.1667, 0.1667, 0.1643], ["Ga", 0.3333, 0.5, 0.1643], ["Ga", 0.5, 0.8333, 0.1643], ["Ga", 0.5, 0.3333, 0.1643], ["Ga", 0.6667, 0.6667, 0.1643], ["Ga", 0.8333, 1.0, 0.1643], ["Ga", 0.6667, 0.1667, 0.1643], ["Ga", 0.8333, 0.5, 0.1643], ["Ga", 0.0, 0.8333, 0.1643], ["Ga", 1.0, 0.3333, 0.1643], ["N", 0.0, 0.5, 0.1778], ["N", 0.1667, 0.8333, 0.1778], ["N", 0.0, 0.0, 0.1778], ["N", 0.1667, 0.3333, 0.1778], ["N", 0.3333, 0.6667, 0.1778], ["N", 0.3333, 0.1667, 0.1778], ["N", 0.5, 0.5, 0.1778], ["N", 0.6667, 0.8333, 0.1778], ["N", 0.5, 0.0, 0.1778], ["N", 0.6667, 0.3333, 0.1778], ["N", 0.8333, 0.6667, 0.1778], ["N", 0.8333, 0.1667, 0.1778], ["Ga", 0.0, 0.5, 0.2191], ["Ga", 0.1667, 0.8333, 0.2191], ["Ga", 0.0, 0.0, 0.2191], ["Ga", 0.1667, 0.3333, 0.2191], ["Ga", 0.3333, 0.6667, 0.2191], ["Ga", 0.3333, 0.1667, 0.2191], ["Ga", 0.5, 0.5, 0.2191], ["Ga", 0.6667, 0.8333, 0.2191], ["Ga", 0.5, 0.0, 0.2191], ["Ga", 0.6667, 0.3333, 0.2191], ["Ga", 0.8333, 0.6667, 0.2191], ["Ga", 0.8333, 0.1667, 0.2191], ["N", 0.1667, 0.6667, 0.2326], ["N", 0.3333, 1.0, 0.2326], ["N", 0.1667, 0.1667, 0.2326], ["N", 0.3333, 0.5, 0.2326], ["N", 0.5, 0.8333, 0.2326], ["N", 0.5, 0.3333, 0.2326], ["N", 0.6667, 0.6667, 0.2326], ["N", 0.8333, 1.0, 0.2326], ["N", 0.6667, 0.1667, 0.2326], ["N", 0.8333, 0.5, 0.2326], ["N", 0.0, 0.8333, 0.2326], ["N", 1.0, 0.3333, 0.2326], ["H", 0.3333, 1.0, 0.2541], ["H", 0.1667, 0.1667, 0.2541], ["H", 0.3333, 0.5, 0.2541], ["H", 0.5, 0.8333, 0.2541], ["H", 0.6667, 0.6667, 0.2541], ["H", 0.6667, 0.1667, 0.2541], ["H", 0.8333, 0.5, 0.2541], ["H", 0.0, 0.8333, 0.2541], ["H", 1.0, 0.3333, 0.2541], ["N", 0.776, 0.2481, 0.6767], ["Si", 0.2976, 0.6741, 0.7534], ["O", 0.1585, 0.8817, 0.9017], ["O", 0.9064, 0.0444, 0.7665], ["O", 0.9962, 0.8209, 0.8278], ["N", 0.2578, 0.6008, 0.786], ["N", 0.474, 0.4425, 0.9236], ["Si", 0.6493, 0.449, 0.7989], ["N", 0.337, 0.853, 0.7595], ["Si", 0.9053, 0.6833, 0.7716], ["O", 0.1467, 0.9796, 0.7543], ["O", 0.237, 0.488, 0.9339], ["O", 0.9658, 0.9866, 0.7213], ["N", 0.3983, 0.6108, 0.6356], ["N", 0.1258, 0.3842, 0.8236], ["Si", 0.4172, 0.4679, 0.8282], ["O", 0.9301, 0.4298, 0.6299], ["O", 0.5673, 0.5536, 0.7213], ["N", 0.5273, 0.2047, 0.9187], ["O", 0.4338, 0.8987, 0.8138], ["Si", 0.4528, 0.2961, 0.9043], ["N", 0.0192, 0.0971, 0.8184], ["O", 0.5984, 0.8744, 0.8698], ["Al", 0.7317, 0.9627, 0.7463], ["O", 0.1652, 0.3576, 0.6309], ["O", 0.2608, 0.9754, 0.7992], ["Si", 0.5199, 0.1706, 0.9526], ["N", 0.8024, 0.0231, 0.9102], ["O", 0.218, 0.8305, 0.9524], ["O", 0.4329, 0.6796, 0.7392], ["O", 0.1811, 0.5054, 0.6774], ["O", 0.677, 0.3236, 0.8075], ["N", 0.1969, 0.7472, 0.8377], ["O", 0.9462, 0.4784, 0.835], ["O", 0.014, 0.29, 0.707], ["Si", 0.955, 0.9359, 0.8369], ["O", 0.9576, 0.9857, 0.6285], ["Si", 0.3397, 0.2447, 0.6869], ["Al", 0.3997, 0.8595, 0.9444], ["N", 0.2836, 0.1695, 0.8967], ["Si", 0.8299, 0.449, 0.7338], ["O", 0.7766, 0.5157, 0.6755], ["O", 0.7608, 0.0974, 0.7237], ["O", 0.5836, 0.1153, 0.7763], ["Si", 0.8869, 0.1976, 0.8933], ["Si", 0.5533, 0.6932, 0.7182], ["O", 0.8555, 0.5999, 0.7424], ["O", 0.5026, 0.0176, 0.964], ["Si", 0.5551, 0.7112, 0.6538], ["O", 0.8361, 0.5976, 0.86], ["Si", 0.1147, 0.7568, 0.9238], ["N", 0.7356, 0.552, 0.9606], ["Si", 0.8392, 0.9167, 0.9306], ["N", 0.937, 0.8317, 0.6738], ["Si", 0.8537, 0.1769, 0.6969], ["N", 0.5782, 0.4798, 0.8278], ["Si", 0.6702, 0.5242, 0.86], ["O", 0.3399, 0.3859, 0.6735], ["O", 0.9427, 0.4716, 0.7103], ["N", 0.8767, 0.6968, 0.6292], ["Si", 0.7335, 0.2472, 0.7866], ["O", 0.6382, 0.6248, 0.6578], ["O", 0.4989, 0.572, 0.9646], ["N", 0.4525, 0.641, 0.8362], ["O", 0.9876, 0.3236, 0.9156], ["O", 0.4712, 0.0262, 0.6314], ["O", 0.8179, 0.3512, 0.7601], ["Al", 0.3209, 0.6928, 0.8217], ["O", 0.3517, 0.4251, 0.7965], ["Si", 0.1252, 0.0117, 0.8992], ["Si", 0.9917, 0.9618, 0.753], ["O", 0.0979, 0.2953, 0.7728], ["O", 0.3803, 0.166, 0.9638], ["O", 0.385, 0.7244, 0.9638], ["Si", 0.8249, 0.0098, 0.6428], ["Si", 0.9694, 0.1683, 0.7913], ["O", 0.336, 0.0528, 0.8486], ["Si", 0.9992, 0.8588, 0.6398], ["O", 0.6689, 0.2807, 0.9663], ["N", 0.7178, 0.1696, 0.8883], ["Si", 0.493, 0.9458, 0.7797], ["N", 0.9828, 0.4896, 0.9573], ["Si", 0.2696, 0.4604, 0.655], ["O", 0.8871, 0.8175, 0.7685], ["Si", 0.5383, 0.4076, 0.7343], ["Si", 0.8124, 0.2814, 0.642], ["Si", 0.0861, 0.4612, 0.706], ["O", 0.1748, 0.5661, 0.7317], ["O", 0.5162, 0.7245, 0.6865], ["O", 0.6644, 0.3721, 0.7215], ["Si", 0.6388, 0.9853, 0.8954], ["O", 0.6281, 0.6369, 0.8733], ["O", 0.2622, 0.3279, 0.9677], ["Si", 0.6712, 0.2907, 0.8976], ["O", 0.3817, 0.212, 0.6255], ["Al", 0.9941, 0.6603, 0.8391], ["O", 0.7003, 0.8199, 0.7272], ["O", 0.7107, 0.7478, 0.9286], ["O", 0.3929, 0.2886, 0.7212], ["Al", 0.6703, 0.3385, 0.6837], ["N", 0.08, 0.0328, 0.8652], ["O", 0.0051, 0.9715, 0.9236], ["O", 0.7811, 0.8539, 0.8409], ["Si", 0.2084, 0.4312, 0.7916], ["O", 0.1511, 0.9064, 0.6275], ["N", 0.8294, 0.1497, 0.6279], ["Si", 0.0187, 0.9943, 0.6895], ["O", 0.5001, 0.9149, 0.9147], ["N", 0.6722, 0.8601, 0.6354], ["N", 0.8563, 0.2233, 0.8044], ["Si", 0.9589, 0.3438, 0.8323], ["Si", 0.2676, 0.1464, 0.8596], ["O", 0.5694, 0.4171, 0.7682], ["O", 0.1349, 0.6274, 0.9126], ["O", 0.8822, 0.0575, 0.6764], ["Si", 0.1087, 0.2406, 0.8423], ["Si", 0.4823, 0.1708, 0.6422], ["O", 0.8081, 0.5843, 0.7964], ["Si", 0.8573, 0.524, 0.9418], ["O", 0.8001, 0.4244, 0.9145], ["N", 0.5889, 0.3673, 0.8794], ["N", 0.9725, 0.2438, 0.8618], ["Si", 0.2941, 0.9159, 0.8279], ["O", 0.6085, 0.9036, 0.7734], ["O", 0.0686, 0.7319, 0.7755], ["N", 0.1806, 0.1043, 0.6829], ["O", 0.8437, 0.9307, 0.9664], ["Si", 0.2057, 0.8862, 0.7705], ["Si", 0.7973, 0.655, 0.6614], ["Si", 0.6153, 0.7527, 0.8532], ["O", 0.9532, 0.6898, 0.9321], ["N", 0.2892, 0.3003, 0.8466], ["Si", 0.6237, 0.586, 0.9407], ["Si", 0.351, 0.4491, 0.9451], ["O", 0.6603, 0.2857, 0.6306], ["Si", 0.0843, 0.4776, 0.9295], ["N", 0.4838, 0.2296, 0.675]]}, "definitions": "The barrier for holes is the channel's valence edge less the insulator's, and that for electrons is the insulator's conduction edge less the channel's. By our own rule, the glass's valence edge passes over one filled level for every 20 anions, which in oxides usually puts it 0.2 to 0.7 eV under the highest, and with nitrogen can put it further. Its conduction edge passes over up to as many empty levels that are spread over fewer than ten atoms.", "run_times": ["r²SCAN and HSE06 on the channel's crystal (4 atoms): 11 s on 16 vCPUs (Intel Xeon).", "melt, quench and vibrations of the glass with PET-MAD, 6 runs (121 atoms): 1,968 to 2,342 s each on 4 vCPUs (AMD EPYC).", "r²SCAN relaxation of the glass in the DFT code, 6 runs (121 atoms): 79 to 375 s each on 16 vCPUs (AMD EPYC, Intel Xeon).", "levels of the glass in the DFT code, once with HSE06 and twice with dielectric-dependent PBE0, 6 runs (121 atoms): 205 to 461 s each on 16 vCPUs (AMD EPYC, Intel Xeon).", "melt and quench of the insulator on the channel with PET-MAD, 10 runs (305 atoms): 994 to 2,190 s each on 16 vCPUs (AMD EPYC, Intel Xeon).", "r²SCAN relaxation of the stack in the DFT code, 10 runs (395 atoms): 376 to 1,124 s each on 16 vCPUs (AMD EPYC, Intel Xeon)."]}